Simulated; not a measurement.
{"formula": "TlAgTiBr6", "space_group": "P312", "property": "band gap", "method": {"name": "HSE06, without phonons or spin–orbit coupling, but for the values that name the coupling", "program": "dft", "known_error": "In our tests on nine compounds of Cu with an early transition metal, HSE06 was usually too wide, by 0.3 eV on average, and in two such oxides of Ag it was within 0.25."}, "notes": ["HSE06's band edges were sought on its k-mesh, at points where the ground state's bands lie at or near their edges, and where its own levels pointed to a narrower gap. So a place that symmetry doesn't fix is usually taken from those bands, and is only rough.", "The change that spin–orbit coupling makes to the gap is from HSE06 made self-consistent with it.", "In our tests on five halides of Tl or Pb, HSE06's gap with the coupling was 0.4 to 1.0 eV narrower than the measured one.", "Coordinates of k are in the reciprocal axes of the conventional cell."], "structure": {"cell": {"a": 7.078, "c": 6.567}, "sites": [["Tl", "1a", 0, 0, 0], ["Ag", "1d", "1/3", "2/3", 0.5], ["Ti", "1f", "2/3", "1/3", 0.5], ["Br", "6l", 0.3917, 0.0329, 0.725]], "relaxed_in": "r²SCAN+rVV10", "starting_structure": "a calculated one from the Alexandria database"}, "values": {"band_gap_eV": 1.63, "gap_type": "indirect", "valence_top_at": "near k = (0.66, −0.32, 0.06)", "conduction_bottom_at": "L", "least_direct_gap_eV": 1.82, "least_direct_gap_at": "near k = (0.66, −0.32, 0.06)", "band_gap_with_spin_orbit_eV": 1.55, "least_direct_gap_with_spin_orbit_eV": 1.72}, "ground_state": {"method": "r²SCAN+rVV10", "program": "dft", "energy_above_hull_meV_per_atom": 66, "band_gap_eV": 0.82, "band_gap_with_spin_orbit_eV": 0.76, "magnetic_order": "none"}, "run_times": {"this_property": ["HSE06 single point with band energies, 2 runs (9 atoms, bands at 2 k-points): 20 s (3×3×3 k-mesh) and 41 s (4×4×4 k-mesh) on 16 vCPUs (Intel Xeon).", "HSE06+SOC single point with band energies (9 atoms, 3×3×3 k-mesh, bands at 2 k-points): 4.4 min on 16 vCPUs (Intel Xeon).", "Together these used 87 vCPU-minutes."]}}